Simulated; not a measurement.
{"formula": "Mn2GaCr3Se8", "space_group": "R-3m", "property": "relaxed structure and formation energy", "method": {"name": "r²SCAN", "program": "dft", "known_error": "On compounds other than oxides and halides in our tests, it missed measured formation enthalpies by 0.06 eV per atom and volumes by 1.6% on average. Its competing phases and elements may have used one too. Put on one zero, their energies agreed within 0.13 meV per atom in nine of ten, but about one magnetic run in fifty ended in another state."}, "notes": ["A learned potential took the relaxation's first steps, and DFT finished it. No distortion of lower symmetry was looked for, except any that an order of spins or orbitals brings, so the crystal may be unstable against one.", "The hull is built from a list of measured and predicted phases of these elements, in the same method. Most of those were relaxed by a learned potential and then loosely by DFT, which in a few left the potential's cell as it was.", "In our tests the cohesive energies of 22 transition metals missed by 0.4 eV per atom on average, and a compound carries its elements' errors in proportion.", "A label such as Se1 counts that element's sites, in the structure's order.", "Our list of phases has no other structure of this formula, so none was compared.", "Its gap is called direct or indirect in the zone of the magnetic cell, which is twice as large as the crystal's primitive cell and folds its bands.", "r²SCAN can choose the wrong magnetic order, or give one to a crystal that really has none."], "caution": "Some of these results are doubtful; see the notes after them.", "structure": {"cell": {"a": 7.552, "c": 18.51}, "sites": [["Mn", "6c", 0, 0, 0.3757], ["Ga", "3a", 0, 0, 0], ["Cr", "9d", 0.5, 0, 0.5], ["Se", "6c", 0, 0, 0.2387], ["Se", "18h", 0.1536, 0.8464, 0.0881]], "relaxed_in": "r²SCAN", "before_relaxation": {"source": "a calculated one, made by putting other elements into a structure from the Materials Project or the Crystallography Open Database and relaxing it with the learned potential PET-OMat", "space_group": "R-3m", "cell": {"a": 7.579, "c": 18.591}, "sites": [["Mn", "6c", 0, 0, 0.3752], ["Ga", "3a", 0, 0, 0], ["Cr", "9d", 0.5, 0, 0.5], ["Se", "6c", 0, 0, 0.2393], ["Se", "18h", 0.1546, 0.8454, 0.0894]]}}, "values": {"formation_energy_eV_per_atom": -0.84, "energy_above_hull_meV_per_atom": 32, "cohesive_energy_eV_per_atom": 3.7, "band_gap_eV": 0.63, "gap_is_direct": true, "least_direct_gap_eV": 0.63, "density_g_per_cm3": 5.27, "volume_Å3_per_atom": 21.77, "magnetic_order": "antiferromagnetic", "kind_of_order_is_decided_in_this_method": true, "net_moment_μB_per_formula_unit": 0.0, "dimensions_of_bonding": 3, "is_polar": false, "nearest_neighbours_Å": {"Mn–Se": 2.5, "Cr–Se": 2.55, "Ga–Se": 2.59}, "neighbours": {"Mn": "4 Se (3 at 2.50 and 1 at 2.54 Å) [MnSe₄ tetrahedron]", "Ga": "6 Se at 2.59 Å [GaSe₆ octahedron, angles 84 to 96°]", "Cr": "6 Se (4 at 2.55 and 2 at 2.56 Å) [CrSe₆ octahedron, angles 85 to 95°]", "Se1": "1 Mn at 2.54 Å and 3 Cr at 2.56 Å", "Se2": "1 Mn at 2.50 Å, 2 Cr at 2.55 Å and 1 Ga at 2.59 Å"}, "shortest_distances_of_other_pairs_Å": {"Cr–Cr": 3.78, "Ga–Cr": 3.78}, "lowest_mixture_of_other_formulas": [{"formula": "MnCr2Se4", "space_group": "Fd-3m", "share_of_atoms": 0.75, "formation_energy_eV_per_atom": -0.9, "structure_is_by_analogy": true}, {"formula": "MnGa2Se4", "space_group": "I-4", "share_of_atoms": 0.25, "formation_energy_eV_per_atom": -0.787, "structure_is_from": "the Materials Project"}], "energy_above_that_mixture_meV_per_atom": 32}, "notes_on_the_results": {"notes": ["Through its 4 Se, Mn shares corners with 3 Ga and 9 Cr. Through its 6 Se, Ga shares edges with 6 Cr, and corners with 6 Mn. Through its 6 Se, Cr shares edges with 2 Ga and 4 Cr, and corners with 6 Mn.", "The formation energy is relative to antiferromagnetic δ-Mn (lower in r²SCAN than its usual form), α-Ga, antiferromagnetic bcc Cr and trigonal Se.", "Without a U, the gap in r²SCAN of a compound with moments on an open d shell can be several times too narrow."]}, "run_times": {"relaxation_and_ground_state": ["The learned potential PET-OMat, first guess at the structure, which DFT may not use (14 atoms): 9 s on 4 vCPUs (AMD EPYC).", "r²SCAN single point, 4 runs (spin-polarised): from 10 s (14 atoms, 3×3×3 k-mesh) to 2.9 min (14 atoms, 7×7×7 k-mesh) on 4 vCPUs, summing to 5.8 min.", "r²SCAN single point, 12 runs (spin-polarised, light settings): from 11 s (14 atoms, 196 k-points) to 46 s (28 atoms, 108 k-points) on 16 vCPUs (AMD EPYC), summing to 5.2 min.", "r²SCAN relaxation, 2 runs (spin-polarised): 31 s (28 atoms, 32 k-points, 4 steps) and 39 s (14 atoms, 5×5×5 k-mesh, 5 steps) on 4 vCPUs (AMD EPYC 9R45).", "r²SCAN single point with band energies (28 atoms, 200 k-points, bands at 39 k-points, spin-polarised): 4 s on one H100 GPU.", "r²SCAN single point with band energies (28 atoms, 200 k-points, bands at 3 k-points, spin-polarised): 62 s on 16 vCPUs (Intel Xeon).", "Together these used 2.1 vCPU-hours and 4 s of an H100."]}}